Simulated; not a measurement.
{"formula": "AlAs", "space_group": "P6_3/mmc", "property": "Raman spectrum", "method": {"name": "harmonic modes at Γ, from force constants by perturbation theory in r²SCAN", "program": "Our DFT code, with our own scripts for the modes and their symmetries", "known_error": "In our tests on 8 metals, half of 23 measured Raman lines were met within 2.1%, but three were 13 to 15% off."}, "notes": ["The lines' areas aren't calculated.", "The k-points can move a metal's low modes far: in our tests a denser mesh raised one by half in one metal, and made a large imaginary one real in another.", "The remaining notes are on the crystal's structure and ground state.", "A real form can lie above another if it is made at high pressure or temperature. DFT can also misrank two forms, as r²SCAN puts rutile above anatase, and hcp Co above bcc."], "caution": "Some of these results are doubtful; see the notes after them.", "values": {"lines_allowed_by_symmetry": 1, "strongest_line_cm-1": 167, "strongest_line_percent_of_area": null, "strongest_line_efficiency_1e-9_per_cm_per_sr": null, "total_efficiency_1e-9_per_cm_per_sr": null, "lines": [{"frequency_cm-1": 167, "symmetry": "E2g", "kinetic_energy_and_motion": "As 100%"}], "optical_modes_by_where_symmetry_allows_them": {"Raman": "E2g", "infrared": "A2u + E1u", "neither Raman nor infrared": "B1g + B2u + E2u"}}, "structure": {"cell": {"a": 3.761, "c": 5.902}, "sites": [["Al", "2a", 0, 0, 0], ["As", "2c", "1/3", "2/3", 0.25]], "relaxed_in": "r²SCAN", "starting_structure": "a calculated one from the Materials Project"}, "ground_state": {"method": "r²SCAN", "program": "our DFT code", "energy_above_hull_meV_per_atom": 318, "magnetic_order": "none"}, "repeats": [{"of": "the Raman spectrum", "report": ["Where the record gives no value, any figure that this repeat has for it isn't a value either.", "The force constants were calculated again, by displacements in VASP with r²SCAN, on the first calculation's structure, with no atom relaxed again. The highest mode lies at 411 cm⁻¹. The line at 167 cm⁻¹ moves to 167."]}], "notes_on_the_results": {"notes": ["In r²SCAN the crystal has no gap, so any laser would be in resonance.", "A separate calculation of its harmonic spectrum, by frozen waves, found no imaginary mode at its own wavevectors.", "The remaining notes are on the crystal's structure and ground state.", "The crystal lies 318 meV per atom above another structure of this formula, a measured one (COD 1540257) in space group F-43m."]}, "run_times": {"this_property": ["Our DFT code, r²SCAN DFPT Γ-point phonons with their ground state (4 atoms, 3,300 k-points): 96 s on 16 vCPUs (AMD EPYC)."]}}